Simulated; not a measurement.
{"formula": "LiY(BH4)4", "space_group": "P-42m", "property": "orbital make-up of the electronic states", "method": {"name": "r²SCAN+rVV10, with Löwdin's projections of the states", "program": "our DFT code", "known_error": "In our tests on 61 crystals, our DFT code and VASP agreed within 0.05 eV on a centre and 1 point on a share nine times in ten, but another choice of orbitals often changes a share by 10 to 60% of itself, and typically moves a centre by 0.1 eV, or by 0.3 for an early metal's d and 0.7 for a metal's p."}, "notes": ["Our DFT code projects the states on free atoms' orbitals, made orthogonal by Löwdin's method, and our own script averages over energy, so counts and shares are approximate.", "A shell's centre is the mean energy of the middle 80% of its filled states, over all its element's atoms, and its marks are the means around their 10% and 90% points. Its count includes its share of the bonds, so a formally empty shell has one too.", "Energies are from the valence-band top, and states are counted down to −12 eV, or −17 for Y 4d and B 2p. A shell may have gaps between its marks, so its centre is a mean and needn't be a level. Weight in a distant band can pull a mark far out, and the centre too.", "The shares of the highest filled and the lowest empty state are means over any states that are degenerate with them. Those within 0.3 eV can differ, since a flatter band nearby can outweigh that state.", "The rest of the states lies in shells that aren't named, such as most elements' outer s, or in no orbital, as between the atoms. Most metals' empty p shells aren't projected on, so their neighbours' counts and shares take in part of that weight.", "The d shell of Y is wide enough to take in part of the neighbours' states, so its weight in the filled states can be too high.", "The remaining notes are on the crystal's structure and ground state.", "The gap in r²SCAN+rVV10 is typically 20 to 30% too narrow, by our tests."], "structure": {"cell": {"a": 6.127, "c": 5.538}, "sites": [["Li", "1a", 0, 0, 0], ["Y", "1d", 0.5, 0.5, 0], ["B", "4n", 0.2517, 0.2517, 0.2197], ["H", "4n", 0.131, 0.131, 0.3258], ["H", "4n", 0.2344, 0.2344, 0.9974], ["H", "8o", 0.2131, 0.4442, 0.2664]], "relaxed_in": "r²SCAN+rVV10", "starting_structure": "a calculated one from the Materials Project"}, "values": {"filled_shells": {"Y 4d": {"electrons_per_atom": 1.6, "centre_eV": -2.16, "lower_mark_eV": -6.3, "upper_mark_eV": -0.8}, "B 2p": {"electrons_per_atom": 2.7, "centre_eV": -1.13, "lower_mark_eV": -2.0, "upper_mark_eV": -0.4}, "H 1s": {"electrons_per_atom": 1.0, "centre_eV": -2.29, "lower_mark_eV": -6.5, "upper_mark_eV": -0.4}}, "shares_within_0.3_eV_of_the_valence_band_top_percent": {"H 1s": 52, "B 2p": 47, "the rest": 1}, "shares_within_0.3_eV_of_the_conduction_band_bottom_percent": {"Y 4d": 68, "B 2p": 10, "H 1s": 9, "the rest": 14}, "shares_of_the_highest_filled_state_percent": {"H 1s": 51, "B 2p": 48, "the rest": 1}, "shares_of_the_lowest_empty_state_percent": {"Y 4d": 65, "B 2p": 11, "H 1s": 10, "the rest": 14}}, "ground_state": {"method": "r²SCAN+rVV10", "program": "our DFT code", "energy_above_hull_meV_per_atom": 15, "magnetic_order": "none"}, "run_times": {"this_property": ["Our DFT code, r²SCAN+rVV10 single point with density of states (22 atoms, 80 k-points, 810-point k-mesh for the density of states): 12 s on 16 vCPUs (AMD EPYC)."]}}